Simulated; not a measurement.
{"formula": "MgS", "space_group": "R3m", "property": "point defect", "of": {"defect": "interstitial H"}, "method": {"name": "HSE06 supercell at one k-point, with the atoms held where r²SCAN left them after a search in PBEsol, and corrected for its size", "program": "VASP 6.6.1, with our DFT code for the band gap and the permittivities, and pydefect 0.10.1 for the correction", "known_error": "Hydrogen's levels were 0.09 eV from measured ones on average in eight semiconductors, though in wide gaps it came out deep where a shallow state is also seen."}, "notes": ["Charges from +1 to −1 were calculated, in a supercell of 48 atoms whose images lie 10.6 Å apart. There, at one mean-value k-point, away from Γ, VASP relaxed twelve defect structures with PBEsol, and then, with r²SCAN, the best at each charge that the defect held. A relaxation stops, often at its first step in the second functional, once it is predicted to gain under 4 meV more in the first or 8 meV in the second, and that gain is counted. One that runs out of steps may have up to 50 meV left. The size correction (after Kumagai and Oba) uses a static permittivity of 6.2 to 6.5 by axis.", "Only its likeliest places were calculated, so a lower one may have been missed. Only the nearest neighbours are listed, so longer bonds may be left out.", "The remaining notes are on the crystal's structure and ground state.", "The gap in r²SCAN is typically 20 to 30% too narrow, by our tests."], "caution": "Some of these results are doubtful; see the notes after them.", "values": {"host_band_gap_eV": 4.53, "stable_charges": [1, -1], "transition_levels": [{"charges": "+1/-1", "above_valence_band_eV": 2.5, "below_conduction_band_eV": 2.03}]}, "structure": {"cell": {"a": 4.019, "c": 29.198}, "sites": [["Mg", "3a", 0, 0, 0], ["Mg", "3a", 0, 0, 0.2217], ["Mg", "3a", 0, 0, 0.4442], ["S", "3a", 0, 0, 0.084], ["S", "3a", 0, 0, 0.306], ["S", "3a", 0, 0, 0.5282]], "relaxed_in": "r²SCAN", "starting_structure": "a calculated one from the Alexandria database"}, "ground_state": {"method": "r²SCAN", "program": "our DFT code", "energy_above_hull_meV_per_atom": 26, "magnetic_order": "none"}, "notes_on_the_results": {"notes": ["VASP then ran HSE06 on three of the defect's structures and on the perfect cell, with the atoms held. Those are the states that were stable in r²SCAN or might become so, and the hybrid hasn't tested any other charge. The valence-band top is the perfect cell's highest level, moved by r²SCAN's step from its k-point to the true top, and the gap of 4.5 eV is HSE06's by our DFT code.", "As the Fermi level rises through the gap, the defect's charge goes from +1 to −1. (+1/−1) lies 2.50 eV above the valence-band top and 2.03 eV below the conduction-band bottom. It takes more than one electron at once (negative U), and there the charge 0 lies 0.71 eV higher.", "Counting from the valence-band top, the study from r²SCAN's energies, in the same gap, has (+1/−1) at 2.44 eV.", "At a charge of +1, it has 1 S at 1.37 Å. At a charge of −1, it has 4 Mg at 2.10 to 2.18 Å.", "HSE06 often makes so wide a gap too narrow, by a few tenths of an eV or, in the widest, by over 2 eV, so levels may lie further from one edge or both than is given, and one just inside the true gap may be missed.", "The remaining notes are on the crystal's structure and ground state.", "The crystal lies 26 meV per atom above another structure of this formula, a measured one (COD 9008672) in space group Fm-3m."]}, "run_times": {"this_property": ["Our DFT code, r²SCAN single point (6 atoms, 100 k-points): 4 s on 4 vCPUs (AMD EPYC).", "Our DFT code, HSE06 single point with band energies (6 atoms, 49 k-points, bands at 1 k-point): 17 s on 16 vCPUs (AMD EPYC).", "Our DFT code, r²SCAN single point with band energies (6 atoms, 147 k-points, bands at 4 k-points): 5 s on 4 vCPUs (AMD EPYC).", "Our DFT code, r²SCAN DFPT Γ-point phonons, permittivity and Born charges with their ground state (6 atoms, 100 k-points, further k-points of its own for the field's response): 11 s on 16 vCPUs (AMD EPYC).", "pydefect, finite-size charge corrections, 14 runs: 2 to 3 s each on 4 vCPUs (AMD EPYC), summing to 30 s.", "Its runs, timed or not, include those on the perfect crystal, and the semilocal search for the defect's structures."]}}